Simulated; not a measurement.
{"material": "amorphous Ge₂₃Sb₁₁Se₅₃S₁₃", "family": "infrared chalcogenide glasses", "design": {"base": "Se", "second": "Sb", "second_percent": 11, "third": "Ge", "third_percent": 23, "fourth": "S", "fourth_percent": 13}, "nominal_atomic_percent": {"Ge": 23.0, "S": 13.0, "Sb": 11.0, "Se": 53.0}, "method": "One cell of this glass, which learned potentials quenched from the melt and DFT then relaxed. One cell's values scatter about the glass's. The melts were cooled under a load, which was chosen to bring six trial glasses near their measured densities. So fast a quench leaves more disorder than a real glass has, and the composition may really crystallise or unmix. VASP then calculated the cells in r²SCAN+rVV10 at one k-point, without spin. A cell counts as relaxed if no force is over 0.15 eV/Å. A learned potential proposes how the ions follow a strain or a field, and directions in which it slides are pinned. That can leave one cell's modulus a fifth too high. The moduli are Voigt's averages, an upper bound. Neighbours are counted within 0.4 Å of the sum of their covalent radii but not across four-membered rings, and their means are over the atoms. The mean bond length averages each kind of bond's median. The formation energy is from the elements' crystals and molecules, whose runs had their own cutoff and k-meshes, with no correction. The electrons' responses are plain r²SCAN's. The spectrum is of independent electrons on a finer mesh, with the empty bands raised by HSE06's shift. Tauc's line is fitted where α is 100,000 to 400,000 per cm. The index is at 1550 nm, from that spectrum alone. The index leaves out the defects' absorption, below the Tauc gap or under 0.25 eV in r²SCAN. A nearly gapless cell's index can be a fifth from the others'.", "check_against_measurements": {"summary": "Against measurements on chalcogenide films and glasses, this method's mean error, and its root-mean-square error in a change, were: density 3% low and 4% (32 cases, and 1 with no value); Young's modulus 14% low and 20% (32 cases); index 7% high and 11% (18 cases); dielectric constant κ 4% high and 24% (8 cases, and 2 with no value); Tauc gap 22% low and 29% (27 cases). Over amorphous materials of all sorts, they were 1% high and 2% for 50 bond lengths, and 1% high and 13% for 53 coordination numbers. Between like materials the Tauc gap did no better than predicting no change. There were too few cases to judge dielectric constant κ. No formation energy or thermal conductivity was compared.", "properties": {"density": {"bar": "met", "least_change_taken_as_resolved": "10%"}, "Young's modulus": {"bar": "missed, with an error in a change of 20%, against a bar of 13% and 44% for predicting no change", "least_change_taken_as_resolved": "22%"}, "refractive index": {"bar": "missed, with an error in a change of 11%, against a bar of 3.5% and 22% for predicting no change", "least_change_taken_as_resolved": "13%"}, "mean bond length": {"bar": "missed, with an error in a change of 2.7% among films, against a bar of 2% and 22% for predicting no change", "least_change_taken_as_resolved": "4%"}, "mean coordination number": {"bar": "missed, with an error in a change of 13% (15% among films), against a bar of 10% and 69% for predicting no change", "least_change_taken_as_resolved": "17%"}}, "failed": {"Tauc gap, between like materials": "an error in a change of 29%, against a bar of 9% and 24% for predicting no change"}}, "atoms_in_the_cell": {"Ge": 23, "S": 13, "Sb": 10, "Se": 52}, "density_g_per_cm3": 4.224, "youngs_modulus_gpa": 15.483, "mean_coordination": 2.592, "mean_bond_length_angstrom": 2.411, "formation_energy_ev_per_atom": -0.206, "static_dielectric_constant": 9.717, "refractive_index": 2.542, "tauc_gap_ev": 1.736, "bulk_modulus_gpa": 10.943, "shear_modulus_gpa": 6.124, "electronic_dielectric_constant": 6.319, "hse06_gap_between_levels_at_gamma_ev": 2.035, "failures": [], "structure_from_the_learned_potential": {"cubic_cell_side_angstrom": 14.282, "positions_angstrom": {"Ge": [[14.093, 6.163, 1.808], [11.045, 12.033, 12.976], [3.064, 4.02, 6.346], [1.812, 2.316, 9.247], [12.682, 0.195, 1.933], [6.423, 2.907, 7.32], [5.437, 8.614, 13.17], [10.276, 7.439, 7.941], [0.66, 7.98, 4.925], [3.401, 3.499, 12.184], [4.093, 9.297, 10.045], [11.622, 1.503, 5.043], [4.289, 12.966, 1.501], [6.528, 11.53, 3.897], [3.053, 6.557, 11.847], [8.913, 7.507, 13.045], [4.991, 11.982, 12.274], [11.422, 7.252, 0.806], [9.45, 10.116, 5.881], [13.869, 13.202, 13.021], [2.542, 10.33, 7.01], [8.242, 13.068, 11.347], [5.904, 4.883, 4.514]], "S": [[4.474, 3.671, 3.297], [5.929, 8.433, 10.983], [2.547, 8.33, 6.038], [8.504, 10.516, 3.858], [2.159, 4.363, 8.371], [13.573, 6.699, 6.2], [6.206, 12.627, 10.513], [11.088, 11.606, 6.118], [6.885, 6.391, 3.217], [3.487, 1.874, 10.665], [9.554, 14.054, 9.904], [2.416, 11.984, 5.565], [6.683, 4.146, 9.051]], "Sb": [[13.696, 4.257, 6.393], [13.257, 2.798, 13.701], [12.737, 5.488, 10.228], [14.256, 11.842, 5.99], [8.706, 4.785, 2.535], [9.573, 13.579, 6.587], [8.586, 2.259, 9.767], [5.642, 0.807, 4.047], [13.993, 14.015, 9.493], [5.058, 4.588, 1.024]], "Se": [[9.594, 0.563, 4.263], [13.55, 7.229, 14.027], [6.193, 10.734, 13.854], [11.605, 12.387, 2.248], [5.164, 9.77, 3.086], [7.295, 3.221, 1.037], [8.094, 0.361, 13.15], [3.338, 0.324, 2.948], [7.975, 7.882, 8.383], [12.128, 6.8, 3.011], [4.602, 5.828, 6.226], [4.068, 13.766, 13.567], [11.776, 3.809, 4.635], [9.861, 5.478, 0.212], [7.671, 3.601, 5.407], [11.851, 7.793, 11.082], [2.463, 7.601, 9.807], [13.619, 9.866, 4.409], [1.305, 13.591, 11.508], [9.389, 11.001, 11.668], [10.784, 5.183, 8.44], [4.703, 10.238, 7.964], [11.837, 8.87, 9.009], [6.855, 7.275, 0.118], [1.671, 7.084, 2.954], [4.338, 1.973, 6.509], [10.097, 9.075, 0.368], [1.749, 0.367, 7.923], [0.436, 14.261, 0.708], [13.889, 2.314, 10.107], [11.512, 0.888, 7.339], [13.115, 10.952, 13.278], [3.669, 2.591, 0.057], [1.379, 3.66, 4.766], [5.936, 12.929, 5.68], [3.315, 10.868, 2.14], [6.646, 13.136, 2.067], [10.371, 7.972, 5.62], [4.992, 5.19, 11.77], [7.312, 0.863, 7.98], [1.416, 4.851, 12.089], [11.892, 14.113, 12.075], [6.942, 1.888, 11.765], [0.275, 3.898, 1.476], [8.151, 10.172, 7.901], [9.868, 12.49, 0.73], [11.314, 1.886, 0.98], [11.522, 4.237, 12.168], [3.181, 8.034, 13.7], [13.593, 0.526, 4.092], [3.081, 10.954, 11.358], [0.574, 10.66, 8.278]]}}, "structure_relaxed_by_dft": {"cubic_cell_side_angstrom": 14.283, "positions_angstrom": {"Ge": [[14.064, 6.118, 1.824], [11.029, 11.995, 12.977], [3.098, 4.035, 6.406], [1.769, 2.32, 9.265], [12.692, 0.218, 1.917], [6.467, 2.9, 7.332], [5.403, 8.658, 13.167], [10.242, 7.392, 8.024], [0.665, 7.97, 4.927], [3.399, 3.553, 12.209], [4.085, 9.341, 10.036], [11.64, 1.494, 5.047], [4.325, 13.072, 1.434], [6.455, 11.451, 3.874], [3.022, 6.612, 11.84], [8.886, 7.669, 13.09], [4.99, 12.04, 12.246], [11.4, 7.282, 0.846], [9.354, 9.999, 5.85], [13.869, 13.195, 13.026], [2.517, 10.357, 6.999], [8.253, 12.999, 11.284], [5.941, 4.916, 4.551]], "S": [[4.465, 3.774, 3.318], [5.914, 8.454, 10.978], [2.562, 8.344, 6.03], [8.195, 10.069, 3.874], [2.157, 4.381, 8.42], [13.6, 6.714, 6.249], [6.206, 12.608, 10.453], [10.957, 11.547, 5.854], [6.98, 6.386, 3.237], [3.439, 1.898, 10.716], [9.601, 13.912, 9.814], [2.335, 12.006, 5.532], [6.826, 4.115, 9.075]], "Sb": [[13.733, 4.263, 6.447], [13.261, 2.783, 13.682], [12.761, 5.467, 10.241], [14.177, 11.829, 5.98], [8.78, 4.772, 2.536], [9.539, 13.533, 6.544], [8.71, 2.172, 9.72], [5.775, 0.776, 4.003], [13.991, 13.964, 9.495], [5.143, 4.606, 1.053]], "Se": [[9.596, 0.62, 4.242], [13.516, 7.196, 14.046], [6.174, 10.78, 13.845], [11.584, 12.424, 2.229], [4.951, 9.83, 3.007], [7.319, 3.138, 1.142], [8.161, 0.325, 13.065], [3.424, 0.387, 2.947], [7.924, 7.845, 8.379], [12.085, 6.749, 3.036], [4.675, 5.828, 6.326], [4.163, 13.901, 13.5], [11.806, 3.81, 4.695], [9.795, 5.561, 0.174], [7.704, 3.6, 5.409], [11.955, 7.786, 11.15], [2.43, 7.657, 9.797], [13.59, 9.83, 4.407], [1.3, 13.656, 11.526], [9.382, 10.919, 11.669], [10.748, 5.131, 8.523], [4.694, 10.275, 7.947], [11.83, 8.821, 9.052], [6.819, 7.343, 0.146], [1.651, 7.047, 2.958], [4.366, 1.997, 6.54], [10.141, 9.162, 0.451], [1.759, 0.371, 7.941], [0.459, 14.238, 0.718], [13.812, 2.296, 10.053], [11.544, 0.774, 7.308], [13.118, 10.946, 13.325], [3.695, 2.652, 0.086], [1.41, 3.705, 4.814], [6.05, 12.919, 5.661], [3.215, 11.023, 1.976], [6.668, 13.128, 2.091], [10.429, 7.908, 5.687], [4.969, 5.254, 11.725], [7.332, 0.832, 7.964], [1.402, 4.898, 12.129], [11.881, 14.087, 12.075], [7.033, 1.882, 11.689], [0.282, 3.871, 1.459], [8.187, 10.133, 7.946], [9.853, 12.551, 0.713], [11.309, 1.896, 0.951], [11.56, 4.252, 12.229], [3.145, 8.081, 13.707], [13.622, 0.542, 4.071], [3.067, 10.998, 11.355], [0.55, 10.691, 8.287]]}}, "run_times": ["melt and quench on a learned NEP in LAMMPS, and an anneal on PET-MAD-S 1.6, 6 runs (98 to 102 atoms): 1,105 to 1,168 s each on 4 vCPUs (AMD EPYC).", "r²SCAN+rVV10 relaxation in VASP, 6 runs (98 to 102 atoms): 427 to 1,796 s each on 16 vCPUs (AMD EPYC, Intel Xeon).", "r²SCAN response to a field in VASP, 4 runs (98 to 102 atoms): 1,009 to 3,804 s each on 16 vCPUs (AMD EPYC, Intel Xeon).", "r²SCAN+rVV10 force constants in VASP, 4 runs (98 to 102 atoms): 586 to 1,095 s each on 16 vCPUs (AMD EPYC).", "r²SCAN+rVV10 elastic constants in VASP, 6 runs (98 to 102 atoms): 1,017 to 1,761 s each on 16 vCPUs (AMD EPYC, Intel Xeon).", "HSE06 levels in VASP, 4 runs (98 to 102 atoms): 176 to 286 s each on 16 vCPUs (AMD EPYC, Intel Xeon).", "r²SCAN optical spectrum in VASP, 4 runs (98 to 102 atoms): 493 to 1,048 s each on 16 vCPUs (AMD EPYC, Intel Xeon)."]}